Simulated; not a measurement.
{"formula": "RbSn2(PO4)3", "space_group": "R-3", "property": "point defect", "of": {"defect": "interstitial Sn"}, "method": {"name": "HSE06 supercell at one k-point, with the atoms held where r²SCAN left them after a search in PBEsol, and corrected for its size", "program": "VASP 6.6.1, with our DFT code for the band gap and the permittivities, and pydefect 0.10.1 for the correction"}, "notes": ["Only its likeliest places were calculated, so a lower one may have been missed. Only the nearest neighbours are listed, so longer bonds may be left out.", "The remaining notes are on the crystal's structure and ground state.", "The gap in r²SCAN is typically 20 to 30% too narrow, by our tests."], "caution": "Some of these results are doubtful; see the notes after them.", "structure": {"cell": {"a": 8.332, "c": 24.115}, "sites": [["Rb", "3a", 0, 0, 0], ["Rb", "3b", 0, 0, 0.5], ["Sn", "6c", 0, 0, 0.1493], ["Sn", "6c", 0, 0, 0.3443], ["P", "18f", 0.0017, 0.2894, 0.2505], ["O", "18f", 0.0299, 0.8265, 0.0955], ["O", "18f", 0.0392, 0.2174, 0.1965], ["O", "18f", 0.0743, 0.8557, 0.3964], ["O", "18f", 0.0896, 0.8593, 0.7042]], "relaxed_in": "r²SCAN", "starting_structure": "a measured one from the Crystallography Open Database"}, "values": {"host_band_gap_eV": 5.7, "stable_charges": [4, 2, 0], "further_charges_may_be_stable": true, "transition_levels": [{"charges": "+4/+2", "above_valence_band_eV": 0.93, "below_conduction_band_eV": 4.78}, {"charges": "+2/0", "above_valence_band_eV": 3.65, "below_conduction_band_eV": 2.05}]}, "ground_state": {"method": "r²SCAN", "program": "our DFT code", "energy_above_hull_meV_per_atom": 0, "magnetic_order": "none"}, "notes_on_the_results": {"notes": ["Charges from +4 to 0 were calculated, in a supercell of 108 atoms whose images lie 9.4 Å apart. There, at one mean-value k-point, away from Γ, VASP relaxed 19 defect structures with PBEsol, and then, with r²SCAN, the best at each charge that the defect held. A relaxation stops, often at its first step in the second functional, once it is predicted to gain under 4 meV more in the first or 8 meV in the second, and that gain is counted. One that runs out of steps may have up to 50 meV left. The size correction (after Kumagai and Oba) uses a static permittivity of 6.7.", "VASP then ran HSE06 on five of the defect's structures and on the perfect cell, with the atoms held. Those are the states that were stable in r²SCAN or might become so, and the hybrid hasn't tested any other charge. The valence-band top is the perfect cell's highest level, moved by r²SCAN's step from its k-point to the true top, and the gap of 5.7 eV is HSE06's by our DFT code. These values leave out spin–orbit coupling, which hardly changes the ground state's gap.", "As the Fermi level rises through the gap, the defect's charge goes from +4 to +2, then 0. (+4/+2) lies 0.93 eV above the valence-band top and 4.78 eV below the conduction-band bottom. It takes more than one electron at once (negative U), and there the charge +3 lies 0.12 eV higher. (+2/0) lies 3.65 eV above the valence-band top and 2.05 eV below the conduction-band bottom. It takes more than one electron at once (negative U), and there the charge +1 lies 0.58 eV higher. No negative state was found to be stable in the gap.", "Counting from the valence-band top, the study from r²SCAN's energies, in the same gap, has (+4/+2) at 0.97 eV; (+2/0) at 3.66 eV.", "At a charge of +2, it has 7 O at 2.29 to 2.64 Å. At a charge of 0, it has 4 O at 2.16 to 2.59 Å, and 2 O atoms have moved 1.2 Å off their sites. At a charge of +4, it has 6 O at 2.02 to 2.19 Å.", "No run was made at a negative charge, since the search stops where PBEsol shows no level of the defect's own for more electrons, so such a state isn't ruled out.", "In the study in r²SCAN, the last hole at a charge of +4 is bound hardly more deeply, if at all, than one that traps itself in the perfect crystal, which gains 0.92 eV with its self-interaction avoided. So it may belong or pass to the host, and that charge may not be stable. HSE06 often makes so wide a gap too narrow, by a few tenths of an eV or, in the widest, by over 2 eV, so levels may lie further from one edge or both than is given, and one just inside the true gap may be missed."], "on_the_method": {"known_error": "This sort of defect wasn't checked systematically, but donors' levels deeper than 0.1 eV were 0.3 eV from measured ones on average, and anion vacancies' 0.5 eV."}}, "run_times": {"this_property": ["Our DFT code, r²SCAN single point (36 atoms, 25 k-points): 11 s on 4 vCPUs (AMD EPYC).", "Our DFT code, HSE06 single point (36 atoms, 16 k-points): 59 s on 16 vCPUs (AMD EPYC).", "Our DFT code, r²SCAN single point with band energies (36 atoms, 50 k-points, bands at 4 k-points): 9 s on 16 vCPUs (AMD EPYC).", "Our DFT code, r²SCAN DFPT Γ-point phonons, permittivity and Born charges with their ground state (36 atoms, 25 k-points, further k-points of its own for the field's response): 83 s on 16 vCPUs (AMD EPYC).", "pydefect, finite-size charge corrections, 23 runs: 2 to 4 s each on 4 vCPUs (AMD EPYC), summing to 62 s.", "Its runs, timed or not, include those on the perfect crystal, and the semilocal search for the defect's structures."]}}